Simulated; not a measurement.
{"formula": "FrCe(SO4)2", "space_group": "P-3", "property": "relaxed structure and formation energy", "method": {"name": "r²SCAN+U (U = 1 eV on Ce)", "program": "dft", "known_error": "On oxides and halides of Ce and uranium in our tests, it missed measured formation enthalpies by 0.04 eV per atom on average."}, "notes": ["The values with spin–orbit coupling rest on a further run, with no atom moved and the spins started along c. All the others leave it out.", "The hull is built from a list of measured and predicted phases of these elements, in the same method. Most of those were relaxed by a learned potential and then loosely by DFT, which in a few left the potential's cell as it was.", "The energies of the metals with a U, and of O₂, F₂ and Cl₂, each have a shift that is fitted to measured formation enthalpies.", "A label such as O1 counts that element's sites, in the structure's order.", "Our list of phases has no other structure of this formula, so none was compared.", "Nearly all the compounds of Fr from which the hull is built are copies of like elements' compounds, so a missing competing phase is likelier than usual.", "Francium has no stable isotope, so this crystal is radioactive.", "The electrons with a U may settle in several states, and this is the lowest that a search found in this cell. The moment on Ce is the spin alone, without the orbital moment, which opposes the spin and is usually larger.", "The formation energy isn't corrected for spin–orbit coupling.", "In our tests on UO₂, CeO₂ and CeF₃, the gap in r²SCAN+U was about 1 to 3 eV too narrow (against the measured gaps in Chen and Kaltsoyannis, J. Phys. Chem. C 126, 11426, 2022; Lukens et al., Chemical Science, 2023; and Itoh et al., Journal of Luminescence, 2009).", "r²SCAN+U can choose the wrong magnetic order, or give one to a crystal that really has none."], "caution": "Some of these results are doubtful; see the notes after them.", "values": {"formation_energy_eV_per_atom": -2.328, "energy_above_hull_meV_per_atom": 0, "band_gap_eV": 2.21, "gap_is_direct": true, "least_direct_gap_eV": 2.21, "density_g_per_cm3": 3.97, "volume_Å3_per_atom": 19.37, "magnetic_order": "ferromagnetic", "kind_of_order_is_decided_in_this_method": false, "net_moment_μB_per_formula_unit": 1.0, "band_gap_with_spin_orbit_eV": 2.15, "dimensions_of_bonding": 3, "is_polar": false, "nearest_neighbours_Å": {"S–O": 1.45, "Ce–O": 2.38, "Fr–O": 3.33}, "neighbours": {"Fr": "12 O (6 at 3.33 and 6 at 3.59 Å)", "Ce": "6 O at 2.38 Å [CeO₆ octahedron, angles 86 to 94°]", "S": "4 O (1 at 1.45 and 3 at 1.49 Å)", "O1": "1 S at 1.45 Å and 3 Fr at 3.33 Å", "O2": "1 S at 1.49 Å, 1 Ce at 2.38 Å and 1 Fr at 3.59 Å"}, "lowest_mixture_of_other_formulas": [{"formula": "Ce2(SO4)3", "space_group": "C2/c", "share_of_atoms": 0.708, "formation_energy_eV_per_atom": -2.426, "structure_is_by_analogy": true}, {"formula": "Fr2SO4", "space_group": "Pnma", "share_of_atoms": 0.292, "formation_energy_eV_per_atom": -2.073, "structure_is_by_analogy": true}], "energy_above_that_mixture_meV_per_atom": -5}, "structure": {"cell": {"a": 5.449, "c": 9.037}, "sites": [["Fr", "1a", 0, 0, 0], ["Ce", "1b", 0, 0, 0.5], ["S", "2d", "1/3", "2/3", 0.2801], ["O", "2d", "1/3", "2/3", 0.1197], ["O", "6g", 0.1129, 0.3865, 0.3388]], "relaxed_in": "r²SCAN+U (U = 1 eV on Ce)", "before_relaxation": {"source": "a guess, made by putting other elements into another crystal's structure, with its cell estimated from like compounds, by learned potentials and a fit to DFT's volumes", "space_group": "P-3", "cell": {"a": 5.572, "c": 9.006}, "sites": [["Fr", "1a", 0, 0, 0], ["Ce", "1b", 0, 0, 0.5], ["S", "2d", "1/3", "2/3", 0.2783], ["O", "2d", "1/3", "2/3", 0.1169], ["O", "6g", 0.1403, 0.384, 0.3372]]}}, "notes_on_the_results": {"notes": ["DFT reaches this structure both by itself and after a learned potential has taken the relaxation's first steps. No distortion of lower symmetry was looked for, except any that an order of spins or orbitals brings, so the crystal may be unstable against one.", "The lowest orders that were compared lie within 1 meV per magnetic atom of each other, so in this method the crystal would order only below about 10 K, if at all, unless other pairs of spins couple more strongly.", "Through its 6 O, Ce shares corners with 6 S. Through its 4 O, S shares corners with 3 Ce. That count leaves out Fr.", "The formation energy is relative to bcc Fr (a calculated form, as the solid has never been made), Ce's fitted energy, orthorhombic S₈ and O₂'s fitted energy.", "The relaxed crystal is itself among the listed phases, one built by analogy with a form of CsCeS₂O₈.", "The magnetic order is undecided, since the lowest states are too close to rank with confidence.", "Occupations of the f shells' natural orbitals, out of 1 for each spin, with U = 1 eV on Ce: Ce, majority 1.00, 0.03 × 3, 0.01 × 3 and minority 0.02 × 3, 0.01 × 3, 0.00.", "The band gap is direct, at L. Both edges of the gap belong to the majority spin. The valence bands are as high at M, to within 0.01 eV."]}, "run_times": {"relaxation_and_ground_state": ["The learned potential PET-MAD, first guess at the structure, which DFT may not use (12 atoms): 10 s on 4 vCPUs (Intel Xeon).", "r²SCAN+U single point, 9 runs (12 atoms): from 22 s (32 k-points, spin-polarised, light settings) to 74 s (48 k-points, spin-polarised) on 4 vCPUs (Intel Xeon), summing to 5.6 min.", "r²SCAN+U single point, 6 runs (spin-polarised): from 16 s (24 atoms, 24 k-points, light settings) to 1.8 min (24 atoms, 96 k-points) on 16 vCPUs, summing to 3.7 min.", "r²SCAN+U search for the lowest filling of the orbitals, 3 runs (12 atoms, 12 k-points, spin-polarised, light settings): 26 to 35 s each on 4 vCPUs, summing to 89 s.", "r²SCAN+U relaxation, 2 runs (12 atoms, 48 k-points, spin-polarised, 10 steps): 49 to 50 s each on 16 vCPUs (AMD EPYC).", "r²SCAN+U relaxation (12 atoms, 24 k-points, spin-polarised, 5 steps): 79 s on 4 vCPUs (Intel Xeon).", "r²SCAN+U single point with band energies, 2 runs (12 atoms, 192 k-points, spin-polarised): 14 s (bands at 53 k-points) and 15 s (bands at 34 k-points) on 16 vCPUs (AMD EPYC).", "r²SCAN+U single point with band energies (12 atoms, 36 k-points, bands at 13 k-points, spin-polarised): 19 s on 4 vCPUs (AMD EPYC).", "r²SCAN+U+SOC single point with band energies (12 atoms, 36 k-points, bands at 13 k-points): 41 s on 16 vCPUs (Intel Xeon).", "Together these used 2.3 vCPU-hours."]}}